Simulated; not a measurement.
{"guest": "H", "face": "TaSi₂(10-12)", "about": "H on the face and between the atoms under it. That bears on whether it gathers at the face of a growing film of TaSi2, or is buried in it. The face was cut from the crystal with a = 4.80, c = 6.59 Å, with Si outermost.", "coverage": "10 H atoms in the cell, or 9.8 on each nm². One goes under the face while the others stay on their sites.", "method": "Plane-wave PAW DFT in VASP 6.6.1, with its usual datasets at 450 eV. rev-vdW-DF2 made the structures, from the proposals of the learned potential PET-MAD. RPBE, BEEF-vdW and r²SCAN+rVV10 are single points on those, with all lengths scaled to each one's own lattice. The face is an ideal one, in a small cell with no other defect, and energies are electronic unless they say otherwise. The slab is Ta24Si52, 10.2 Å thick with its lowest 24 atoms held, in a cell of 1.02 nm² by 23.9 Å. Its k-mesh is 2×2 shifted for structures and 4×3 shifted for energies, which are extrapolated from a Gaussian smearing of 0.2 eV, and have a dipole correction. The slab's runs have no spin, and each state was tested for a magnet from one start in rev-vdW-DF2. As the clean slab relaxed, an atom moved by 0.37 Å from the ideal cut. Against rev-vdW-DF2's, lengths are +0.6% in RPBE, +0.0% in BEEF-vdW, -0.5% in r²SCAN+rVV10. A depth is measured from the surface that a ball of radius 4 Å traces as it rolls over the film's nuclei. An atom is on the face where that is negative, shallow down to 2.15 Å, and deep from there to 4.3 Å.", "search": "PET-MAD relaxed 64 layers on the lone atom's sites, and DFT 3 of them. The layer is the lowest whose atoms all stay apart and on the face. It was then lowered by 1 move of a single atom to a better site on the face. The atom that goes under is PET-MAD's most weakly bound, among those whose removal moves no other by over 0.9 Å, if there are any. PET-MAD relaxed 480 starts of that atom, on the face and under it, and found 125 minima that leave the other atoms on their sites. DFT relaxed the lowest few of each zone, and also started in up to three shallow holes where PET-MAD has no minimum. A zone's state is the lowest that ended there. Any structure in which whole planes of the film had slid was set aside, even if lower, since these values are for the unfaulted film. PET-MAD then tried 96 bands between near minima, and 48 pushes of the atom. A top is the highest saddle that DFT converged on the lowest route that was found between two states, and was followed down on both sides. A route may begin at any site on the face whose depth is less than −0.8 Å, since moves along the face are taken to be easier. A lower state or route may exist, and a hop this near the face needn't have the bulk's barrier.", "known_errors": ["Our check against measurements, mostly quoted ones, had only lone atoms in pure metals, with no halogen and only two on a lattice site. It added the interstitials' zero-point energies. For the deepest H's energy against the enthalpy of solution in the bulk, in 14 cases (H), rev-vdW-DF2 was off by a mean 0.11 eV (24% of their mean size), and by 21% in the changes between them, which met our mark. The first figure is 42% in RPBE, 52% in BEEF-vdW and 23% in r²SCAN+rVV10. For the face's state against the deepest, beside the enthalpy of segregation, in 15 cases (C, S, Si and H), rev-vdW-DF2 was off by a mean 0.29 eV (23% of their mean size), and by 56% in the changes between them, which missed our mark. The first figure is 25% in RPBE, 25% in BEEF-vdW and 30% in r²SCAN+rVV10. Those on a lattice site were off by 0.70 eV (50%) and 0.75 eV (79%), against measurements that we had marked beforehand as weak.", "For the barriers against measured ones, most of which are of diffusion in the bulk and were set beside the inner hop's, in 15 cases (C, H, N and O), rev-vdW-DF2 was off by a mean 0.24 eV (18% of their mean size), and by 34% in the changes between them, which missed our mark. The first figure is 17% in RPBE, 19% in BEEF-vdW and 19% in r²SCAN+rVV10.", "In random samples, the differences between a case's states and tops moved by a mean 0.01 eV (1% of their mean size) and at most 0.10 eV, in 174 cases, with two more k-points each way in rev-vdW-DF2. Lone atoms' formation energies then moved by a mean 0.01 eV (1% of their mean size) and at most 0.14 eV, in 171 cases. The Bader charges' grid wasn't tested.", "Our DFT code, a second code with its own datasets, differed on the energies between states and tops by a mean 0.02 eV (1% of their mean size) and at most 0.14 eV, in 122 cases, and in r²SCAN+rVV10 by a mean 0.02 eV (1% of their mean size) and at most 0.15 eV, in 122 cases. It didn't repeat the formation energies.", "On lattice sites, a larger slab moved those differences in rev-vdW-DF2 by a mean 0.11 eV (13% of their mean size) and at most 0.53 eV, in 18 cases, and the formation energies by a mean 0.09 eV (5% of their mean size) and at most 0.59 eV, in 20 cases.", "Between the atoms, a larger slab moved those differences in rev-vdW-DF2 by a mean 0.08 eV (4% of their mean size) and at most 0.37 eV, in 9 cases, and the formation energies by a mean 0.05 eV (4% of their mean size) and at most 0.20 eV, in 9 cases.", "With three times the starts, on the same potential, 1 of 119 states and 1 of 15 tops were new or over 0.05 eV lower."], "states": {"on the face": {"mean_formation_energy_eV": {"from": "½ H2, in the gas", "rev-vdW-DF2": -0.2, "RPBE": -0.09, "BEEF-vdW": -0.1, "r²SCAN+rVV10": -0.26, "range": "0.17 eV, 105% of their mean size", "signs": "agree"}, "in_rev-vdW-DF2": {"depth_Å": -1.13, "height_over_the_clean_face's_outermost_atoms_Å": 0.21, "nearest_neighbours_Å": {"Si": [1.69], "Ta": [1.93]}, "nearest_other_guest_Å": 2.39, "bader_charge_e": -0.53, "largest_move_of_a_film_atom_Å": 0.22, "strain_energy_of_the_film_without_its_guests_on_the_structures_mesh_eV": 0.97, "wavenumbers_cm-1": "581 1122 1383", "it_and_its_neighbours_Å": "H 0.00 0.00 0.21; Si 0.60 1.41 -0.49; Ta -0.50 -0.65 -1.54; H 3.14 -5.00 0.73; H 4.48 -2.34 1.59; H -4.06 4.84 0.84; H -1.67 -5.06 0.74; H -0.14 -2.35 1.61; H 1.89 1.65 0.47; H -2.79 1.60 0.40; H 0.74 4.85 0.83; H -0.54 2.32 0.40"}}, "shallow": {"energy_over_that_on_the_face_eV": {"rev-vdW-DF2": 0.92, "RPBE": 0.95, "BEEF-vdW": 1.01, "r²SCAN+rVV10": 1.04, "range": "0.12 eV, 12% of their mean size", "signs": "agree"}, "in_rev-vdW-DF2": {"depth_Å": 1.29, "height_over_the_clean_face's_outermost_atoms_Å": -1.84, "nearest_neighbours_Å": {"Ta": [1.87, 1.89], "Si": [1.88, 1.92, 2.32]}, "nearest_other_guest_Å": 3.66, "bader_charge_e": -0.54, "largest_move_of_a_film_atom_Å": 0.28, "strain_energy_of_the_film_without_its_guests_on_the_structures_mesh_eV": 1.21, "wavenumbers_cm-1": "578 1097 1555", "it_and_its_neighbours_Å": "H 0.00 0.00 -1.84; Ta 1.17 0.04 -3.30; Si 1.32 0.27 -0.52; Ta -1.28 1.36 -1.59; Si -1.43 -1.12 -2.45; Si -0.85 -0.68 0.21; H -2.38 -2.99 0.73; H -1.02 -0.30 1.66; H 0.03 -3.73 0.86; H 2.43 -3.07 0.76; H 3.92 -0.33 1.62; H -3.64 3.64 0.49; H 1.25 3.62 0.44; H -4.77 -3.74 0.83; H 3.56 4.39 0.42"}}, "deep": {"energy_over_that_on_the_face_eV": {"rev-vdW-DF2": 0.82, "RPBE": 0.86, "BEEF-vdW": 0.93, "r²SCAN+rVV10": 0.93, "range": "0.11 eV, 12% of their mean size", "signs": "agree"}, "in_rev-vdW-DF2": {"depth_Å": 2.44, "height_over_the_clean_face's_outermost_atoms_Å": -3.43, "nearest_neighbours_Å": {"Si": [1.85, 2.05], "Ta": [1.9, 1.91]}, "nearest_other_guest_Å": 4.43, "bader_charge_e": -0.53, "largest_move_of_a_film_atom_Å": 0.28, "strain_energy_of_the_film_without_its_guests_on_the_structures_mesh_eV": 1.14, "wavenumbers_cm-1": "540 1099 1465", "it_and_its_neighbours_Å": "H 0.00 0.00 -3.43; Si 0.10 -0.60 -1.68; Ta 1.34 -1.17 -4.10; Ta 0.13 1.87 -3.77; Si -1.20 -0.04 -5.09; H -2.20 1.78 0.72; H -0.86 4.43 1.60; H 0.22 1.08 0.86; H 2.61 1.73 0.76; H 4.02 4.47 1.60; H -3.44 -2.20 0.48; H 1.47 -2.33 0.48; H -4.60 1.04 0.83; H 3.75 -1.45 0.43"}}}, "barriers": {"rates": "By transition-state theory for one atom, at kT/h over the highest in free energy of the top and the two states, with no tunnelling or count of equivalent paths. Only that atom vibrates, harmonically and as in rev-vdW-DF2, with modes under 50 cm⁻¹ raised to that. At a top it has the two modes across its own motion.", "°C": [200, 300, 400], "from the face to the shallow state": {"route": "PET-MAD's route has 1 saddle. DFT tried the tops of 3 routes.", "inward": {"barrier_eV": {"rev-vdW-DF2": 1.16, "RPBE": 1.18, "BEEF-vdW": 1.22, "r²SCAN+rVV10": 1.29, "range": "0.13 eV, 11% of their mean size"}, "rev-vdW-DF2_zero_point_change_to_the_top_eV": -0.03, "rev-vdW-DF2_prefactor_at_300_°C_per_s": "9.4e+12", "log10_rate_constant_per_s": {"rev-vdW-DF2": [0.9, 3.0, 4.6], "RPBE": [0.7, 2.9, 4.4], "BEEF-vdW": [0.2, 2.5, 4.1], "r²SCAN+rVV10": [-0.5, 1.9, 3.6], "range": [1.4, 1.1, 1.0]}}, "outward": {"barrier_eV": {"rev-vdW-DF2": 0.24, "RPBE": 0.23, "BEEF-vdW": 0.21, "r²SCAN+rVV10": 0.25, "range": "0.04 eV, 17% of their mean size"}, "rev-vdW-DF2_zero_point_change_to_the_top_eV": -0.04, "rev-vdW-DF2_prefactor_at_300_°C_per_s": "9.4e+12", "log10_rate_constant_per_s": {"rev-vdW-DF2": [10.8, 11.2, 11.5], "RPBE": [10.9, 11.3, 11.6], "BEEF-vdW": [11.1, 11.4, 11.7], "r²SCAN+rVV10": [10.7, 11.1, 11.5], "range": [0.4, 0.3, 0.2]}}, "top_in_rev-vdW-DF2": {"depth_Å": 0.38, "height_over_the_clean_face's_outermost_atoms_Å": -1.22, "nearest_neighbours_Å": {"Si": [1.67, 1.97], "Ta": [1.83]}, "nearest_other_guest_Å": 3.03, "bader_charge_e": -0.57, "largest_move_of_a_film_atom_Å": 0.53, "strain_energy_of_the_film_without_its_guests_on_the_structures_mesh_eV": 1.39, "wavenumbers_cm-1": "940 1649", "it_and_its_neighbours_Å": "H 0.00 0.00 -1.22; Si 0.92 -1.14 -0.41; Ta -1.78 0.22 -1.58; Si 0.66 1.38 -2.46; H -2.89 -4.15 0.73; H -1.65 -1.52 1.63; H -0.49 -4.93 0.85; H 1.91 -4.26 0.76; H 3.54 -1.49 1.65; H -4.15 2.50 0.49; H 0.75 2.43 0.42; H 4.32 -4.88 0.83; H 3.05 3.25 0.41"}, "minima_on_its_two_sides_in_rev-vdW-DF2": {"outer": {"is": "on the face", "depth_Å": -1.03, "eV_against_the_top_on_the_structures_mesh": -1.0}, "inner": {"is": "shallow", "depth_Å": 1.26, "eV_against_the_top_on_the_structures_mesh": -0.24}}}, "from the shallow state to the deep state": {"route": "PET-MAD's route has 9 saddles, of which DFT tried the highest 4. DFT tried the tops of 3 routes.", "inward": {"no_single_barrier_or_rate": "In rev-vdW-DF2 on the structures' mesh, the route passes a minimum 0.93 eV under this state, at a depth of -1.3 Å, from which it has to climb 1.43 eV. That minimum would hold the atom, and the top's height wouldn't give the time that this way takes.", "top_over_this_state_eV": {"rev-vdW-DF2": 0.48, "RPBE": 0.47, "BEEF-vdW": 0.47, "r²SCAN+rVV10": 0.51, "range": "0.04 eV, 8% of their mean size"}}, "outward": {"no_single_barrier_or_rate": "In rev-vdW-DF2 on the structures' mesh, the route passes a minimum 0.85 eV under this state, at a depth of -1.3 Å, from which it has to climb 0.93 eV. That minimum would hold the atom, and the top's height wouldn't give the time that this way takes.", "top_over_this_state_eV": {"rev-vdW-DF2": 0.58, "RPBE": 0.56, "BEEF-vdW": 0.55, "r²SCAN+rVV10": 0.62, "range": "0.07 eV, 12% of their mean size"}}, "top_in_rev-vdW-DF2": {"depth_Å": 0.65, "height_over_the_clean_face's_outermost_atoms_Å": -1.2, "nearest_neighbours_Å": {"Si": [1.7, 1.81, 2.07], "Ta": [1.84]}, "nearest_other_guest_Å": 2.21, "bader_charge_e": -0.69, "largest_move_of_a_film_atom_Å": 0.4, "strain_energy_of_the_film_without_its_guests_on_the_structures_mesh_eV": 1.56, "wavenumbers_cm-1": "958 1579", "it_and_its_neighbours_Å": "H 0.00 0.00 -1.20; Si -0.51 -1.46 -1.91; Si 1.08 -0.31 0.22; Ta -1.63 0.72 -0.77; Si 0.81 1.89 -1.48; H -2.77 0.88 0.77; H -1.44 3.55 1.59; H -0.22 0.06 1.00; H 2.14 0.84 0.86; H 3.42 3.61 1.60; H -4.03 -3.07 0.50; H 0.86 -3.18 0.45; H 4.42 0.14 0.84; H 3.17 -2.35 0.43"}, "minima_on_its_two_sides_in_rev-vdW-DF2": {"outer": {"is": "with a further guest on another site", "depth_Å": -1.27, "eV_against_the_top_on_the_structures_mesh": -1.43}, "inner": {"is": "shallow", "depth_Å": 1.42, "eV_against_the_top_on_the_structures_mesh": -0.38}}}}, "doubts": ["Some of these results are doubtful; see the notes after them."], "notes_on_the_results": {"doubts": ["The state on the face isn't the lowest that was found. A structure with a further guest on another site lies 0.14 eV lower, in rev-vdW-DF2 on the structures' mesh, and such structures weren't sought for themselves.", "The shallow state isn't the lowest that was found. A structure with a further guest on another site lies 0.04 eV lower, in rev-vdW-DF2 on the structures' mesh, and such structures weren't sought for themselves."]}, "run_times": ["rev-vdW-DF2 single points on a crystal at several volumes in VASP (9 atoms): 716 s on 16 vCPUs (AMD EPYC).", "RPBE single points on a crystal at several volumes in VASP (9 atoms): 119 s on 16 vCPUs (AMD EPYC).", "BEEF-vdW single points on a crystal at several volumes in VASP (9 atoms): 758 s on 16 vCPUs (AMD EPYC).", "r²SCAN+rVV10 single points on a crystal at several volumes in VASP (9 atoms): 454 s on 16 vCPUs (AMD EPYC).", "a search with the learned potential PET-MAD, 11 runs (76 to 86 atoms): 27 to 6,187 s each on 16 vCPUs (AMD EPYC, Intel Xeon).", "rev-vdW-DF2 relaxation of a slab in VASP, with the learned potential PET-MAD choosing the steps, 26 runs (76 to 86 atoms): 425 to 1,120 s each on 16 vCPUs (AMD EPYC, Intel Xeon).", "rev-vdW-DF2 single point on a slab in VASP, with Bader's charges by critic2, 11 runs (76 to 86 atoms): 388 to 775 s each on 16 vCPUs (AMD EPYC, Intel Xeon).", "RPBE, BEEF-vdW and r²SCAN+rVV10 single points on a slab in VASP, 6 runs (76 to 86 atoms): 2,171 to 3,586 s each on 16 vCPUs (AMD EPYC, Intel Xeon).", "rev-vdW-DF2 test for spin in VASP (76 atoms): 762 s on 16 vCPUs (Intel Xeon).", "rev-vdW-DF2 test for spin, force constants of a guest, and single point without it in VASP, 5 runs (86 atoms): 1,343 to 3,190 s each on 16 vCPUs (AMD EPYC, Intel Xeon).", "rev-vdW-DF2 search for a saddle in VASP, with the learned potential PET-MAD choosing the steps, 12 runs (86 atoms): 651 to 1,958 s each on 16 vCPUs (AMD EPYC, Intel Xeon).", "rev-vdW-DF2 relaxations from a saddle's two sides in VASP, with the learned potential PET-MAD choosing the steps, 2 runs (86 atoms): 2,107 to 2,790 s each on 16 vCPUs (AMD EPYC, Intel Xeon).", "rev-vdW-DF2 band between two minima in VASP, with the learned potential PET-MAD choosing the steps (86 atoms): 6,677 s on 32 vCPUs (AMD EPYC).", "rev-vdW-DF2 relaxation of a molecule, and its single points in four functionals, in VASP (2 atoms): 132 s on 16 vCPUs (AMD EPYC)."]}